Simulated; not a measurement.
{"formula": "Y3Ge4", "space_group": "Cmcm", "property": "dilute substitutional solute", "of": {"solute": "As"}, "method": {"name": "r²SCAN supercell, relaxed in a fixed cell and corrected for its strain", "program": "dft", "known_error": "In pure non-magnetic metals, plain r²SCAN missed 22 measured heats of solution by 0.13 eV on average and up to 0.5, 32 changes of volume by 0.6 Å³ and up to 3.8, with transition metals' the worst, and 18 bindings with a vacancy by 0.07 eV and up to 0.2, and all three heats at saturation were 0.3 to 0.7 eV too high; no compound was checked."}, "notes": ["One atom of As took the place of one of Ge or Y in a supercell of 70 atoms that repeats every 10.7 Å, and the atoms were relaxed in the fixed cell. Each of five unlike sites was calculated.", "An element's sites are numbered in the order in which the structure lists them."], "structure": {"cell": {"a": 4.076, "b": 10.673, "c": 14.266}, "sites": [["Y", "4c", 0, 0.0459, 0.25], ["Y", "8f", 0, 0.3308, 0.0966], ["Ge", "4a", 0, 0, 0], ["Ge", "4c", 0, 0.7729, 0.25], ["Ge", "8f", 0, 0.3797, 0.6091]], "relaxed_in": "r²SCAN", "starting_structure": "a calculated one from the Materials Project"}, "values": {"replaces": "Ge", "site": ["Ge", "8f", 0, 0.3797, 0.6091], "heat_of_solution_from_its_element_eV": -1.26, "chemical_potential_of_the_replaced_atom_for_that_heat_from_its_element_eV": -0.22, "heat_of_solution_at_saturation_eV": 0.64, "change_of_volume_Å3_per_solute_atom": 0.1}, "ground_state": {"method": "r²SCAN", "program": "dft", "energy_above_hull_meV_per_atom": 1, "magnetic_order": "none"}, "notes_on_the_results": {"notes": ["Its heat of solution on Ge3 is −1.26 eV, counted from black As (space group Cmce, not its usual form), so dissolving it gives off heat. That is for the growth of the host that favours the solute most, with a chemical potential, counted from the element at 0 K, of −0.22 eV for Ge, in equilibrium with solid Y₂Ge₃ from our own calculations and solid YGe from the Materials Project. The heat would be −0.99 eV on Ge2, −0.74 eV on Ge1, 1.54 eV on Y1 and 2.08 eV on Y2, in the growth that favours each. At saturation the heat on Ge3 is 0.64 eV, with chemical potentials, counted from the elements at 0 K, of −1.90 eV for As and −0.22 eV for Ge, in equilibrium with solid YGe from the Materials Project and solid YAs from the Materials Project. The higher the heat at saturation, the less dissolves.", "With the As on Ge3, relaxing moves the nearest atoms: 3 Ge by 0.11 to 0.34 Å outwards; 6 Y by between 0.08 Å inwards and 0.07 Å outwards. The As ends 0.12 Å off the site, and as nearest neighbours has 3 Ge at 2.58 to 3.29 Å and 6 Y at 2.93 to 3.12 Å. By the cell's stress and the host's bulk modulus, each atom of As would hardly change the crystal's volume, by 0.1 Å³. The solute is set against the supercell relaxed without it, which lies 0.14 eV under the undistorted crystal. This state has no moments, and no run started with one on the solute.", "On Ge2 the As would change the volume by −2.8 Å³, and has 2 Ge at 2.73 Å and 7 Y at 2.86 to 3.17 Å. On Ge1 it would change the volume by +0.3 Å³, ends 0.56 Å off the site, and has 2 Ge at 2.62 Å and 4 Y at 3.04 to 3.08 Å. On Y2 it would change the volume by +3.5 Å³, ends 0.87 Å off the site, and has 3 Ge at 2.60 to 2.63 Å.", "With the As on Y1, a check fails. Of the 50 atoms over 5.0 Å away, it moves 2 by more than the 0.5 Å that is allowed. The largest such move is Ge's 0.61 Å, so the supercell may be too small for it, or the crystal unstable. That bears only on a much dearer site's figure.", "No site between the atoms was calculated. Each cell was relaxed again after the As had been pushed 0.3 Å off its place, so that no symmetry could hold it. That lowered the cell's energy by 0.22 eV for the lone As on Ge1 and 0.25 eV for the lone As on Y1, and the results above are for those forms. A lower form may still have been missed. Zero-point motion and the entropy of vibrations are left out."]}, "run_times": {"this_property": ["Choice of a supercell: 2 s on 16 vCPUs (Intel Xeon).", "r²SCAN single point, 16 runs: from 44 s (14 atoms, 480 k-points) to 5.2 min (70 atoms, 96 k-points) on 16 vCPUs (AMD EPYC), summing to 44 min.", "r²SCAN relaxation in a fixed cell, 17 runs (70 atoms, 18 k-points): from 43 s (4 steps) to 4.5 min (11 steps) on 16 vCPUs (AMD EPYC), summing to 33 min.", "Together these used 20 vCPU-hours.", "Its runs, timed or not, include those on the perfect crystal, but not any shared ones behind its elements' energies and its competing phases."]}}